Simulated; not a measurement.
{"formula": "LaSb5O12", "space_group": "R-3m", "property": "point defect", "of": {"defect": "La vacancy"}, "method": {"name": "HSE06 supercell at one k-point, with the atoms held where r²SCAN left them after a search in PBEsol, and corrected for its size", "program": "VASP 6.6.1, with our DFT code for the band gap and the permittivities, and pydefect 0.10.1 for the correction", "known_error": "This sort of defect wasn't checked systematically, but donors' levels deeper than 0.1 eV were 0.3 eV from measured ones on average, and anion vacancies' 0.5 eV; it binds localised holes less deeply than our study in r²SCAN, by up to 2 eV in the widest gaps."}, "notes": ["Charges from +3 to −3 were calculated, in a supercell of 72 atoms whose images lie 10.1 Å apart. There, at one mean-value k-point, away from Γ, VASP relaxed 24 defect structures with PBEsol, and then, with r²SCAN, the best at each charge that the defect held. A relaxation stops, often at its first step in the second functional, once it is predicted to gain under 4 meV more in the first or 8 meV in the second, and that gain is counted. One that runs out of steps may have up to 50 meV left. The size correction (after Kumagai and Oba) uses a static permittivity of 11.0 to 12.7 by axis.", "VASP then ran HSE06 on three of the defect's structures and on the perfect cell, with the atoms held. Those are the states that were stable in r²SCAN or might become so, and the hybrid hasn't tested any other charge. The valence-band top is the perfect cell's highest level, moved by r²SCAN's step from its k-point to the true top, and the gap of 4.7 eV is HSE06's by our DFT code. These values leave out spin–orbit coupling, which hardly changes the ground state's gap.", "Only the nearest neighbours are listed, so longer bonds may be left out.", "The remaining notes are on the crystal's structure and ground state.", "The gap in r²SCAN is typically 20 to 30% too narrow, by our tests."], "caution": "Some of these results are doubtful; see the notes after them.", "structure": {"cell": {"a": 7.306, "c": 16.551}, "sites": [["La", "3a", 0, 0, 0], ["Sb", "6c", 0, 0, 0.3476], ["Sb", "9d", 0.5, 0, 0.5], ["O", "18h", 0.1247, 0.8753, 0.1338], ["O", "18h", 0.1316, 0.8684, 0.7167]], "relaxed_in": "r²SCAN", "starting_structure": "a measured one from the Crystallography Open Database"}, "values": {"host_band_gap_eV": 4.7, "stable_charges": null, "transition_levels": [{"charges": "0/-3", "above_valence_band_eV": null, "below_conduction_band_eV": null}]}, "ground_state": {"method": "r²SCAN", "program": "our DFT code", "energy_above_hull_meV_per_atom": 0, "magnetic_order": "none"}, "notes_on_the_results": {"notes": ["As the Fermi level rises through the gap, the defect's charge seems to go from 0 to −3. (0/−3) isn't settled: at a charge of −2, its hole might trap itself in so polar a crystal, and no distortion that would trap it was calculated. Whatever that state's energy, the charges −1 and −3 cross 0.43 eV above the valence-band top and 4.27 eV below the conduction-band bottom. The charge of 0 may not be stable at all, since the state at a charge of −2 may lie lower. No positive state was found to be stable in the gap (but no starting structure put a second hole into the first one's distortion).", "Counting from the valence-band top, the study from r²SCAN's energies, in the same gap, has (0/−3) unsettled at 0.64 eV. That study's energy at a charge of 0 isn't plain r²SCAN's, whose self-interaction tends to spread a carrier. The trapped hole's energy is taken from its orbital, as calculated in the same structure without that carrier.", "At a charge of 0, with one unpaired electron and 77% of the atoms' spin on one O, one O atom nearby moves 1.1 Å, and then has 1 O at 1.55 Å. At a charge of −3, its 12 nearest O (at first 2.68 to 2.72 Å away) move about 0.15 Å outwards.", "At a charge of −1, HSE06 leaves a force of 1.3 eV/Å, net of any in the perfect cell, on an atom of a localised state that misses being stable by 0.18 eV, so that state might gain up to some tenths of an eV by relaxing. With self-interaction taken out, the study in r²SCAN traps a hole 1.21 eV from the valence-band top, at a charge of 0. Methods can differ by half an eV or more on such a carrier, even on one structure.", "Not every starting structure settled in the search for a distortion that traps a hole at a charge of −1, so a lower state at a charge of 0 may have been missed.", "These further numbers aren't settled. By HSE06's own states, at 0, −1 and −3, (0/−3) lies 0.52 eV above the valence-band top.", "The study in r²SCAN has these doubts, which the hybrid hasn't tested. Two or more of the vacancy's holes can bond the anions around it in many ways, and the search began from few of those. In our tests on cations' vacancies a wider one lowered some states by over 1 eV, and changed the stable charges of 25 of 38, mostly by adding a positive one low in the gap. So at the charges that hold that many holes the energy may be too high, and a stable charge or a level may be missing or wrong.", "HSE06 often makes so wide a gap too narrow, by a few tenths of an eV or, in the widest, by over 2 eV, so levels may lie further from one edge or both than is given, and one just inside the true gap may be missed."]}, "run_times": {"this_property": ["Our DFT code, r²SCAN single point (18 atoms, 50 k-points): 13 s on 4 vCPUs (Intel Xeon).", "Our DFT code, HSE06 single point with band energies (18 atoms, 3×3×3 k-mesh, bands at 5 k-points): 63 s on 16 vCPUs (AMD EPYC).", "Our DFT code, r²SCAN single point with band energies (18 atoms, 80 k-points, bands at 4 k-points): 18 s on 4 vCPUs (Intel Xeon).", "Our DFT code, r²SCAN DFPT Γ-point phonons, permittivity and Born charges with their ground state (18 atoms, 50 k-points, further k-points of its own for the field's response): 37 s on 16 vCPUs (AMD EPYC).", "pydefect, finite-size charge corrections, 41 runs: 2 to 5 s each on 4 vCPUs (AMD EPYC), summing to 1.8 min.", "Its runs, timed or not, include those on the perfect crystal, and the semilocal search for the defect's structures."]}}